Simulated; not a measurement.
{"formula": "C9H13N3OSSn", "space_group": "P2_1", "property": "electric field gradients and quadrupole couplings", "method": {"name": "r²SCAN+rVV10", "program": "dft", "known_error": "In our tests on 74 crystals, 83 quadrupole couplings of various elements lay typically 10% from the measured ones, and within 25% four times in five, though small ones can be far off."}, "notes": ["The gradients are for atoms at rest. Vzz is the tensor's principal value of largest size. A coupling is the size of eQVzz/h, for the isotope's tabulated quadrupole moment Q (Stone, IAEA, INDC(NDS)-0833, 2021). A site's number counts its element's sites in the structure's order.", "Spin–orbit coupling is left out, which can move the gradients at and beside Sn. In our tests it moved some heavy elements' by next to nothing, and Bi's in Bi₂Se₃ by over half.", "Our tests had no ²H, and no ¹⁴N in a molecule. Where water or a CH₃, NH₃ or NH₄ group turns, a measured coupling is an average, and can be far smaller.", "The remaining notes are on the crystal's structure and ground state.", "The gap in r²SCAN+rVV10 is typically 20 to 30% too narrow, by our tests."], "caution": "Some of these results are doubtful; see the notes after them.", "structure": {"cell": {"a": 8.119, "b": 7.127, "c": 10.765, "beta": 98.58}, "sites": [["N", "2a", 0.0177, 0.0359, 0.4395], ["N", "2a", 0.0622, 0.5, 0.8846], ["N", "2a", 0.3567, 0.0307, 0.2787], ["H", "2a", 0.0178, 0.4601, 0.1869], ["H", "2a", 0.161, 0.6284, 0.3547], ["H", "2a", 0.1795, 0.2548, 0.7089], ["H", "2a", 0.1839, 0.8704, 0.6525], ["H", "2a", 0.3128, 0.1631, 0.6059], ["H", "2a", 0.381, 0.6274, 0.3576], ["H", "2a", 0.3377, 0.4145, 0.1432], ["H", "2a", 0.4015, 0.863, 0.7078], ["H", "2a", 0.2695, 0.4118, 0.3508], ["H", "2a", 0.3647, 0.3904, -0.0165], ["H", "2a", 0.361, 0.6155, 0.051], ["H", "2a", 0.3991, 0.264, 0.7531], ["H", "2a", 0.2599, 0.7375, 0.7898], ["Sn", "2a", 0.3091, 0.5395, 0.5882], ["C", "2a", 0.0025, 0.4756, 0.0861], ["C", "2a", 0.1009, 0.0065, 0.1343], ["C", "2a", 0.0992, 0.0316, 0.3601], ["C", "2a", 0.1229, 0.4826, 0.0096], ["C", "2a", 0.1942, 0.0246, 0.2591], ["C", "2a", 0.2764, 0.5542, 0.3882], ["C", "2a", 0.2979, 0.2717, 0.6743], ["C", "2a", 0.3068, 0.4747, 0.0497], ["C", "2a", 0.2856, 0.7837, 0.6982], ["O", "2a", 0.4236, 1.0441, 0.3981], ["S", "2a", 0.1925, -0.0087, 0.9997]], "relaxed_in": "r²SCAN+rVV10", "starting_structure": "a measured one from the Crystallography Open Database"}, "values": {"sites": {"N1": {"Vzz_1e21_V_per_m2": -7.34, "asymmetry": 0.06, "Vzz_axis": "towards a neighbouring C", "isotope": "14N", "quadrupole_coupling_size_MHz": 3.63, "highest_NQR_line_MHz": 2.78}, "N2": {"Vzz_1e21_V_per_m2": -8.06, "asymmetry": 0.03, "Vzz_axis": "at 57° to its shortest bond (to C)", "isotope": "14N", "quadrupole_coupling_size_MHz": 3.98, "highest_NQR_line_MHz": 3.02}, "N3": {"Vzz_1e21_V_per_m2": -11.6, "asymmetry": 0.09, "Vzz_axis": "at 43° to its shortest bond (to C)", "isotope": "14N", "quadrupole_coupling_size_MHz": 5.74, "highest_NQR_line_MHz": 4.44}, "H1": {"Vzz_1e21_V_per_m2": 2.99, "asymmetry": 0.08, "isotope": "2H", "quadrupole_coupling_size_MHz": 0.207, "highest_NQR_line_MHz": 0.159}, "H2": {"Vzz_1e21_V_per_m2": 2.92, "asymmetry": 0.04, "isotope": "2H", "quadrupole_coupling_size_MHz": 0.202, "highest_NQR_line_MHz": 0.153}, "H3": {"Vzz_1e21_V_per_m2": 2.93, "asymmetry": 0.02, "isotope": "2H", "quadrupole_coupling_size_MHz": 0.202, "highest_NQR_line_MHz": 0.153}, "H4": {"Vzz_1e21_V_per_m2": 2.89, "asymmetry": 0.03, "isotope": "2H", "quadrupole_coupling_size_MHz": 0.2, "highest_NQR_line_MHz": 0.151}, "H5": {"Vzz_1e21_V_per_m2": 2.86, "asymmetry": 0.03, "isotope": "2H", "quadrupole_coupling_size_MHz": 0.198, "highest_NQR_line_MHz": 0.15}, "H6": {"Vzz_1e21_V_per_m2": 2.9, "asymmetry": 0.03, "isotope": "2H", "quadrupole_coupling_size_MHz": 0.2, "highest_NQR_line_MHz": 0.152}, "H7": {"Vzz_1e21_V_per_m2": 2.85, "asymmetry": 0.04, "isotope": "2H", "quadrupole_coupling_size_MHz": 0.197, "highest_NQR_line_MHz": 0.15}, "H8": {"Vzz_1e21_V_per_m2": 2.92, "asymmetry": 0.02, "isotope": "2H", "quadrupole_coupling_size_MHz": 0.202, "highest_NQR_line_MHz": 0.153}, "H9": {"Vzz_1e21_V_per_m2": 2.9, "asymmetry": 0.03, "isotope": "2H", "quadrupole_coupling_size_MHz": 0.201, "highest_NQR_line_MHz": 0.152}, "H10": {"Vzz_1e21_V_per_m2": 2.82, "asymmetry": 0.03, "isotope": "2H", "quadrupole_coupling_size_MHz": 0.195, "highest_NQR_line_MHz": 0.148}, "H11": {"Vzz_1e21_V_per_m2": 2.78, "asymmetry": 0.03, "isotope": "2H", "quadrupole_coupling_size_MHz": 0.192, "highest_NQR_line_MHz": 0.145}, "H12": {"Vzz_1e21_V_per_m2": 2.89, "asymmetry": 0.03, "isotope": "2H", "quadrupole_coupling_size_MHz": 0.2, "highest_NQR_line_MHz": 0.151}, "H13": {"Vzz_1e21_V_per_m2": 2.86, "asymmetry": 0.02, "isotope": "2H", "quadrupole_coupling_size_MHz": 0.198, "highest_NQR_line_MHz": 0.15}, "Sn": {"Vzz_1e21_V_per_m2": 48.0, "asymmetry": 0.04}, "C1": {"Vzz_1e21_V_per_m2": -2.02, "asymmetry": 0.6}, "C2": {"Vzz_1e21_V_per_m2": -1.63, "asymmetry": 0.12}, "C3": {"Vzz_1e21_V_per_m2": -3.81, "asymmetry": 0.17}, "C4": {"Vzz_1e21_V_per_m2": -1.92, "asymmetry": 0.81}, "C5": {"Vzz_1e21_V_per_m2": 1.62, "asymmetry": 0.39}, "C6": {"Vzz_1e21_V_per_m2": -0.176, "asymmetry": 0.22}, "C7": {"Vzz_1e21_V_per_m2": 0.47, "asymmetry": 0.62}, "C8": {"Vzz_1e21_V_per_m2": 0.9, "asymmetry": 0.3}, "C9": {"Vzz_1e21_V_per_m2": 0.48, "asymmetry": 0.51}, "O": {"Vzz_1e21_V_per_m2": 19.7, "asymmetry": 0.33, "isotope": "17O", "quadrupole_coupling_size_MHz": 12.2, "highest_NQR_line_MHz": 3.59}, "S": {"Vzz_1e21_V_per_m2": 16.0, "asymmetry": 0.53, "isotope": "33S", "quadrupole_coupling_size_MHz": 26.9, "highest_NQR_line_MHz": 14.1}}}, "ground_state": {"method": "r²SCAN+rVV10", "program": "dft", "energy_above_hull_meV_per_atom": 319, "magnetic_order": "none"}, "notes_on_the_results": {"notes": ["By Löwdin's projections, N1's p orbital along the axis of Vzz holds 1.46 electrons, and the two across it 1.13 each on average; N2's p orbital along the axis of Vzz holds 1.57 electrons, and the two across it 1.16 each on average; N3's p orbital along the axis of Vzz holds 1.54 electrons, and the two across it 1.02 each on average. These counts move charge from anions to cations, so they compare only between sites with like neighbours, and to about 0.03 electron. In our tests such counts followed large changes of a gradient, but not always those of about 10%.", "Where the asymmetry is near 1, Vzz's sign and axis say little.", "The remaining notes are on the crystal's structure and ground state.", "The crystal's relaxation moved far from the starting structure.", "Its volume ends 7% smaller than in the measured structure from which it began. The calculation leaves out thermal and zero-point expansion."]}, "run_times": {"this_property": ["r²SCAN+rVV10 single point with electric field gradients (56 atoms, 72 k-points): 24 s on 16 vCPUs (AMD EPYC).", "r²SCAN+rVV10 single point (56 atoms, 72 k-points): 40 s on 16 vCPUs (AMD EPYC).", "Together these used 17 vCPU-minutes."]}}